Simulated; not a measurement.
{"formula": "Ba3Y4O9", "space_group": "R32", "property": "vacancy", "of": {"defect": "O vacancy", "charge": 0}, "method": {"name": "r²SCAN supercell, relaxed in a fixed cell", "program": "dft", "known_error": "In 25 pure metals the vacancy's energy was 0.3 eV from the measured one on average and up to 1.1 eV off, and O's in twelve oxides 0.8 eV and up to 1.9; no alloy or metallic compound was checked, and of magnetic compounds only two oxides, whose O vacancies were 0.3 and 0.9 eV too high."}, "notes": ["Only the neutral defect was calculated, though in a crystal with a gap a charged one may cost less.", "An element's sites are numbered in the order in which the structure lists them.", "The remaining notes are on the crystal's structure and ground state.", "The gap in r²SCAN is typically 20 to 30% too narrow, by our tests."], "structure": {"cell": {"a": 6.096, "c": 25.438}, "sites": [["Ba", "3a", 0, 0, 0], ["Ba", "6c", 0, 0, 0.4169], ["Y", "6c", 0, 0, 0.1565], ["Y", "6c", 0, 0, 0.2819], ["O", "9d", 0.4357, 0, 0], ["O", "18f", 0.0138, 0.5694, 0.4437]], "relaxed_in": "r²SCAN", "starting_structure": "a calculated one from the Materials Project"}, "values": {"formation_energy_with_its_atom_put_in_its_element_eV": null, "element_as": null, "change_of_net_moment_muB": null}, "ground_state": {"method": "r²SCAN", "program": "dft", "energy_above_hull_meV_per_atom": 24, "magnetic_order": "none"}, "notes_on_the_results": {"notes": ["Its energy isn't settled. Of the 35 atoms over 5.0 Å away, it moves 5 by more than the 0.5 Å that is allowed. The largest such move is O's 0.94 Å, so the supercell may be too small for it, or the crystal unstable. The crystal itself has a lower form, into which the defect lets it relax. With the atom put back, the supercell of 64 atoms relaxes to 13 meV per atom under the crystal, or 0.81 eV in all. There O has moved furthest, by 0.86 Å, and to within 0.1 Å the space group is R3. In a supercell of 64 atoms that repeats every 11.0 Å, the calculation gave 6.52 eV for the vacancy on O2, against O₂ molecules. The vacancy is set against the supercell relaxed without it, which lies 0.81 eV under the undistorted crystal. A lone vacancy's energy in this crystal may be very different, so nothing here counts as a value. A learned potential (PET-OMat) gave DFT its first guess.", "The remaining notes are on the crystal's structure and ground state.", "The crystal's relaxation began in space group R3 with 16 atoms in the primitive cell, and ended within 0.03 Å of the higher symmetry of space group R32."]}, "run_times": {"this_property": ["The learned potential PET-OMat, relaxations of a supercell with a vacancy (63 atoms, 3 defect positions): 74 s on 16 vCPUs (AMD EPYC).", "r²SCAN relaxation in a fixed cell, 10 runs (9 k-points): from 36 s (63 atoms, 7 steps) to 2.2 min (63 atoms, spin-polarised, 4 steps) on 16 vCPUs (AMD EPYC), summing to 16 min.", "r²SCAN single point, 16 runs: from 27 s (63 atoms, 9 k-points) to 3.7 min (63 atoms, 3×3×3 k-mesh, spin-polarised) on 16 vCPUs, summing to 25 min.", "r²SCAN single point, 2 runs (16 atoms): 10 s (36 k-points) and 18 s (108 k-points) on 4 vCPUs (AMD EPYC).", "Together these used 11 vCPU-hours.", "Its runs, timed or not, include those on the perfect crystal, but not any shared ones behind its element's energy."]}}